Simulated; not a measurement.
{"subject": "Segregation of Si in place of Ru to the Σ7 (321)[-111] symmetric tilt boundary of RuAl (CsCl type)", "series": ["Guests in place of Ru at the Σ7 (321)[-111] symmetric tilt boundary of RuAl (CsCl type), in which the guest changes", "Si in place of Ru at the grain boundaries of RuAl (CsCl type), in which the boundary changes"], "method": "Plane-wave PAW r²SCAN, at a cutoff of 450 eV, with no spin–orbit coupling, zero-point energy or entropy. The periodic cell has 180 sites and one guest for every 1.00 nm² of the boundary, 9.4 Å from its images. Its size is fixed, and its second boundary, whose atoms are held, is 12.2 Å away. The learned potential PET-MAD proposed forms at the boundary from 52 starts. r²SCAN relaxed 7 of those forms, mostly the likeliest to be lowest. The perfect crystal, in a cell of 128 sites, was searched likewise. Throughout, the perfect crystal included, the guest replaces one Ru atom. It may prefer another sort of site, which isn't compared here. A guest beside a vacancy wasn't tried, and a large one may lie lower there. Relaxations ran to 0.015 eV/Å, looser than the program's default, on 4 k-points with a Gaussian smearing of 0.25 eV. Each energy is a single point on 23 k-points, at a smearing of 0.15 eV, with a search for lower electronic states, extrapolated to no smearing. In those the program solves a few k-points and interpolates to the rest, which isn't its default, and the search's trials take a coarser mesh. The other cells' meshes are about as dense. The other methods are such single points on r²SCAN's lowest structures, scaled to their own volume of RuAl: PBEsol (360 eV, lengths × 0.9975) and RPBE (360 eV, lengths × 1.0131). Neighbours are an element's atoms up to 1.25 times as far as its nearest. A segregation energy is a form's energy less that of the guest's lowest form in the perfect crystal, so a negative one means that the boundary binds it. The perfect crystal's lowest form was also relaxed in r²SCAN in a cell of 432 sites. That changes its lowest energy by -0.11 eV in r²SCAN, and the segregation energies count from there. PBEsol and RPBE take r²SCAN's change. Whether the guest would dissolve or precipitate isn't tested.", "known_errors": "In our tests on 6 cases in conducting compounds, twice the area moved the lowest segregation energy by 0.03 eV on average (3% of the mean size, and at most 0.05 eV), and the change in the work of separation by 0.02 eV on average (2% of the mean size, and at most 0.03 eV). Harder searches on other potentials found a form over 0.05 eV lower, in the bulk or at the boundary, in 1 of 20 random cases, and on the faces in 1 of 20. The wider cells were of NiAl, RuAl and TiN, the searches were in those, ZrN and TaN, and neither had a silicide or an antisite. ", "lab_check": "Too few measurements could be compared to pass or fail our segregation energies in conducting compounds. Against the only one, a loosely measured free energy in NiAl, r²SCAN bound the guest too strongly, by 438% of the measured size.", "clean_boundary": {"method": "r²SCAN", "crystal": "CsCl type", "sigma": 7, "disorientation_deg": 38.21, "energy_J_m2": 1.542, "excess_volume_A": 0.24, "work_of_separation_J_m2": 3.82, "roomiest_hole_radius_A": 1.94, "roomiest_hole_radius_in_the_bulk_A": 1.67, "repeat_in_coincidence_cells": 1, "found_by": "A search of 764 trials on interatomic potentials, ranked by the learned PET-MAD, varied the grains' slide, the boundary's number of atoms and its repeat, at the crystal's composition. r²SCAN relaxed the lowest candidates, and this is the lowest of those that ended soundly, or the simplest that ties with it."}, "in_the_perfect_crystal": [{"form": "in place of Ru", "r²SCAN": {"site_without_the_guest": {"neighbours": "8 Al at a mean 2.58 Å and 6 Ru at a mean 2.98 Å", "Voronoi_volume_A3": 13.3}, "guest_to_neighbours_A": {"Al": [2.71, 2.71, 2.71, 2.71, 2.71, 2.71, 2.71, 2.71], "Ru": [2.87, 2.88, 2.88, 2.88, 2.88, 2.88]}, "guest_Voronoi_volume_A3": 14.2, "largest_move_of_the_host_A": 0.13, "guest_Bader_charge_e": -0.94}}], "at_the_boundary": [{"form": "in place of Ru, on the plane (the tightest site)", "such_places_per_nm2": 3.0, "r²SCAN": {"site_without_the_guest": {"neighbours": "7 Al at a mean 2.55 Å and 5 Ru at a mean 2.84 Å", "Voronoi_volume_A3": 13.1}, "guest_to_neighbours_A": {"Al": [2.52, 2.53, 2.59, 2.64, 2.68, 2.72, 2.73], "Ru": [2.53, 2.61, 2.7, 2.76, 2.96]}, "guest_Voronoi_volume_A3": 13.2, "largest_move_of_the_host_A": 0.19, "guest_Bader_charge_e": -0.92, "segregation_energy_eV": -1.05}}, {"form": "in place of Ru, 1.4 Å from the plane", "such_places_per_nm2": 3.0, "r²SCAN": {"site_without_the_guest": {"neighbours": "7 Al at a mean 2.57 Å and 6 Ru at a mean 2.92 Å", "Voronoi_volume_A3": 13.4}, "guest_off_that_site_A": 0.45, "guest_to_neighbours_A": {"Ru": [2.4, 2.52, 2.59, 2.7, 2.95], "Al": [2.53, 2.64, 2.69, 2.7, 2.86, 2.98, 3.14]}, "guest_Voronoi_volume_A3": 14.0, "largest_move_of_the_host_A": 0.56, "guest_Bader_charge_e": -0.37, "segregation_energy_eV": -0.92}}, {"form": "in place of Ru, 2.1 Å from the plane", "such_places_per_nm2": 3.0, "r²SCAN": {"site_without_the_guest": {"neighbours": "7 Al at a mean 2.58 Å and 5 Ru at a mean 2.89 Å", "Voronoi_volume_A3": 13.6}, "guest_to_neighbours_A": {"Ru": [2.46, 2.53, 2.53, 2.81], "Al": [2.51, 2.61, 2.65, 2.66, 2.71, 2.74, 2.8]}, "guest_Voronoi_volume_A3": 13.5, "largest_move_of_the_host_A": 0.24, "guest_Bader_charge_e": -0.59, "segregation_energy_eV": -0.83}}, {"form": "in place of Ru, 1.2 Å from the plane", "such_places_per_nm2": 3.0, "r²SCAN": {"site_without_the_guest": {"neighbours": "7 Al at a mean 2.59 Å and 6 Ru at a mean 2.94 Å", "Voronoi_volume_A3": 13.8}, "guest_off_that_site_A": 0.39, "guest_to_neighbours_A": {"Ru": [2.41, 2.53, 2.64, 2.77, 2.88], "Al": [2.55, 2.61, 2.69, 2.71, 2.88, 2.96, 3.06]}, "guest_Voronoi_volume_A3": 14.1, "largest_move_of_the_host_A": 0.31, "guest_Bader_charge_e": -0.42, "segregation_energy_eV": -0.79}}, {"form": "in place of Ru, 2.2 Å from the plane", "such_places_per_nm2": 3.0, "r²SCAN": {"site_without_the_guest": {"neighbours": "8 Al at a mean 2.60 Å and 6 Ru at a mean 3.00 Å", "Voronoi_volume_A3": 13.4}, "guest_off_that_site_A": 0.39, "guest_to_neighbours_A": {"Ru": [2.46, 2.5, 2.51, 2.86], "Al": [2.52, 2.62, 2.65, 2.66, 2.73, 2.79, 2.82]}, "guest_Voronoi_volume_A3": 13.7, "largest_move_of_the_host_A": 0.51, "guest_Bader_charge_e": -0.52, "segregation_energy_eV": -0.6}}, {"form": "in place of Ru, 1.5 Å from the plane", "such_places_per_nm2": 3.0, "r²SCAN": {"site_without_the_guest": {"neighbours": "7 Al at a mean 2.59 Å and 6 Ru at a mean 3.05 Å", "Voronoi_volume_A3": 14.2}, "guest_off_that_site_A": 1.32, "guest_to_neighbours_A": {"Ru": [2.35, 2.4, 2.52, 2.63], "Al": [2.43, 2.58, 2.59, 2.72]}, "guest_Voronoi_volume_A3": 14.7, "largest_move_of_the_host_A": 0.56, "guest_Bader_charge_e": -0.31, "segregation_energy_eV": -0.39}}, {"form": "in place of Ru, 0.9 Å from the plane (the roomiest site)", "such_places_per_nm2": 3.0, "r²SCAN": {"site_without_the_guest": {"neighbours": "8 Al at a mean 2.74 Å and 7 Ru at a mean 3.22 Å", "Voronoi_volume_A3": 15.6}, "guest_off_that_site_A": 0.75, "guest_to_neighbours_A": {"Al": [2.54, 2.6, 2.68, 2.73, 2.79, 2.83], "Ru": [2.54, 2.57, 2.65, 2.75]}, "guest_Voronoi_volume_A3": 15.6, "largest_move_of_the_host_A": 0.4, "guest_Bader_charge_e": -0.52, "segregation_energy_eV": -0.02}}], "lowest_form": {"segregation_energy_eV": {"r²SCAN": -1.05, "PBEsol": -1.05, "RPBE": -0.98}, "agreement": "The methods agree on the sign. In r²SCAN, PBEsol and RPBE the boundary binds the guest. They span 0.07 eV, or 7% of the largest."}, "cohesion": {"method": "The cell is parted at the weakest cut that was found for the clean boundary (others may be as weak) by 13 Å of vacuum, with a dipole correction, and relaxed. The change in the work of separation is the guest's energy on the faces less that in its lowest form at the boundary (Rice and Wang's measure), so a positive one strengthens it and a negative one embrittles it. This is ideal brittle parting, with no plasticity, and it matters only as far as the guest gathers there. r²SCAN relaxed 2 of the potential's forms on the faces.", "lab_check": "Too few measurements could be compared to pass or fail our changes to cohesion in conducting compounds. r²SCAN had the right sign for 0 of 2 guests that mechanical tests find to strengthen NiAl's boundaries, or for 2 of 2 with the guest left where the cut finds it. No other compound was checked.", "doubts": ["Some of these results are doubtful; see the notes after them."], "with_the_guest_in_its_lowest_form_on_or_just_under_either_face": {"form": "0.5 Å beyond the outermost plane of a face that ends in Al and Ru, with one Ru site left empty on the other face", "r²SCAN": {"site_without_the_guest": {"neighbours": "5 Al at a mean 2.59 Å and 3 Ru at a mean 2.79 Å"}, "guest_to_neighbours_A": {"Ru": [2.31, 2.31, 2.39], "Al": [2.53]}, "largest_move_of_the_host_A": 0.3, "guest_Bader_charge_e": 0.43, "change_in_work_function_eV": 0.08, "segregation_energy_eV": -2.55}, "change_in_work_of_separation_eV_per_guest": {"r²SCAN": -1.51, "PBEsol": -1.68, "RPBE": -1.52}, "at_this_coverage": {"r²SCAN": {"J_m2": -0.24, "percent_of_the_clean_work": -6.3}}, "agreement": "The methods agree on the sign. In r²SCAN, PBEsol and RPBE it lowers the work of separation of the boundary. They span 0.17 eV, or 10% of the largest."}, "with_the_guest_left_where_that_cut_finds_it": "the same form", "notes_on_the_results": {"doubts": ["In r²SCAN, on the faces, the cell without the guest is magnetic, which may be an artefact."]}}, "structure": {"about": "The lowest form at the boundary, relaxed in r²SCAN, in Å, from the guest outwards. The boundary is normal to z.", "cell": [[8.611, -6.444, 0.0], [6.889, 6.444, 0.0], [0.0, 0.0, 24.395]], "atoms": "Si 0.00 0.00 0.00; Al -0.96 -0.44 -2.29; Al -1.05 -0.27 2.29; Ru 1.49 -0.27 2.03; Al 0.93 -2.41 -0.23; Ru 1.60 -0.40 -2.03; Al -2.64 0.12 0.02; Al 0.98 2.04 -1.44; Ru -1.60 -2.17 -0.04; Al 0.87 2.15 1.43; Al 2.73 0.11 0.01; Ru -1.55 1.88 -1.30; Ru -1.69 2.05 1.30; Ru 0.03 -2.53 2.78; Ru 0.08 -2.69 -2.81; Ru 0.03 1.44 -3.72; Ru -0.05 1.60 3.71; Ru -3.47 -0.45 -2.15; Ru 0.03 4.11 -0.08; Ru 3.46 -2.30 -0.08; Ru -3.57 -0.28 2.19; Ru 3.44 2.12 1.29; Ru 3.55 2.00 -1.32; Al -2.53 -2.55 2.87; Al 2.62 -2.54 2.83; Al -0.89 -4.32 1.37; Al 0.76 -0.72 4.54; Al -2.47 -2.69 -2.89; Al 0.85 -0.87 -4.53; Al 4.11 -0.27 2.25; Al -2.55 1.43 -3.71; Al 2.68 -2.67 -2.83; Al 2.51 1.57 3.70; Al 2.60 1.42 -3.71; Al -0.76 3.74 -2.86; Al -0.78 -4.50 -1.40; Al 4.23 -0.43 -2.21; Al -2.55 4.06 -0.22; Al -2.63 1.60 3.72; Al -4.25 -2.29 -0.20; Al -4.22 1.94 -1.40; Ru 1.72 -4.36 1.30; Al -0.82 3.89 2.85; Ru -1.81 -0.73 4.57; Ru -1.73 -0.88 -4.58; Al -4.32 2.10 1.38; Ru 1.83 -4.50 -1.34; Ru 1.83 3.78 -2.88; Ru 1.78 3.94 2.82; Ru -5.19 0.06 0.05; Ru 5.23 0.05 0.06; Ru 3.34 -0.74 4.52; Ru 3.42 -0.89 -4.51; Ru -3.35 3.75 -2.82; Ru -3.40 3.92 2.78; Al -0.88 -3.01 5.24; Al 0.80 -4.85 3.72; Al -0.80 -3.17 -5.25; Al -0.84 0.98 -6.11; Al -0.92 1.14 6.10; Al 0.91 3.28 -5.27; Ru 1.69 -3.01 5.26; Al 0.87 -5.03 -3.72; Al 0.84 3.44 5.25; Al -4.32 -0.86 -4.57; Ru 1.76 -3.17 -5.25; Al -4.40 -0.71 4.58; Ru 1.66 1.13 6.09; Ru 1.74 0.96 -6.09; Al 0.92 -6.36 0.02; Ru -1.68 3.28 -5.27; Al -6.08 -0.43 -2.23; Ru -5.14 1.44 -3.72; Ru 5.11 1.58 3.70; Ru -1.76 3.44 5.27; Ru 5.19 1.43 -3.71; Ru -5.21 1.60 3.71; Al -6.20 -0.26 2.27; Ru -3.48 -3.02 5.26; Ru -0.08 -1.18 6.93; Ru -3.40 -3.17 -5.27; Ru -0.01 -1.34 -6.93; Ru -3.43 0.98 -6.10; Ru 6.73 -0.28 2.18; Ru -3.50 1.14 6.10; Ru -0.01 5.56 -4.55; Ru 6.85 -0.46 -2.14; Ru -0.10 5.72 4.55; Al 4.29 -3.00 5.24; Al 2.48 -1.18 6.93; Al 4.24 1.12 6.09; Al 5.92 -0.72 4.57; Al 4.36 -3.16 -5.25; Al 2.55 -1.34 -6.94; Al 4.32 0.96 -6.10; Al -2.68 -1.18 6.94; Al -2.62 -1.34 -6.97; Al 6.01 -0.87 -4.55; Ru -0.06 -5.31 6.10; Ru 0.05 2.83 -7.66; Ru 0.01 -5.48 -6.10; Ru -0.04 2.99 7.66; Al 0.82 -3.47 7.65; Al 0.92 -3.63 -7.62; Al -2.53 2.82 -7.63; Al 0.87 0.50 -8.48; Al 0.80 0.69 8.48; Al 2.64 2.81 -7.63; Ru -1.76 -3.46 7.65; Al 2.55 2.97 7.65; Al -2.62 2.98 7.65; Al -6.02 0.97 -6.10; Ru -1.67 -3.62 -7.65; Ru 5.08 -1.18 6.93; Al -0.89 5.10 -6.96; Ru -1.72 0.50 -8.49; Al -6.09 1.13 6.10; Ru -1.79 0.67 8.48; Ru 5.15 -1.34 -6.93; Al -0.96 5.27 6.94; Ru -5.18 -1.33 -6.94; Ru -5.25 -1.18 6.94; Ru 3.40 -3.45 7.66; Ru 3.38 0.67 8.48; Ru 3.49 -3.61 -7.65; Ru 3.44 0.50 -8.49; Al -4.30 0.50 -8.48; Al -1.01 -1.66 9.33; Al -4.37 0.69 8.48; Al -0.95 -1.80 -9.35; Ru 1.59 -1.64 9.35; Ru 1.63 -1.83 -9.40; Ru -3.58 -1.64 9.36; Ru -3.54 -1.83 -9.41; Al -0.71 2.36 -9.93; Al -0.84 2.54 9.98; Al 4.16 -1.66 9.34; Al 5.97 0.69 8.48; Al 4.22 -1.80 -9.35; Al 6.03 0.50 -8.48; Al 0.77 4.64 -9.36; Ru 1.85 2.36 -10.04; Al 0.71 4.79 9.34; Ru 1.72 2.55 10.06; Ru -1.82 4.61 -9.41; Ru -1.86 4.80 9.36; Ru 0.00 -3.89 10.06; Ru -3.32 2.36 -10.04; Ru 0.13 -4.08 -10.04; Ru -0.14 0.14 10.87; Ru -0.04 0.00 -10.91; Ru -3.45 2.55 10.06; Ru -6.89 0.50 -8.49; Ru -6.96 0.67 8.48; Al 2.60 -3.90 9.98; Al 2.47 0.15 10.80; Al 2.74 -4.09 -9.93; Al 2.57 -0.04 -10.82; Al -2.60 -0.04 -10.82; Al -2.70 0.15 10.80; Al 4.46 2.36 -9.93; Al 4.33 2.54 9.98; Ru 5.03 0.14 10.87; Ru 5.13 0.00 -10.91; Ru -5.21 0.00 -10.91; Ru -5.31 0.14 10.87; Al 0.81 -2.00 11.97; Al 0.74 2.01 -12.18; Ru -1.77 -2.04 12.09; Ru -1.81 2.05 -12.13; Al 0.75 -6.29 10.80; Al -0.87 6.40 -10.82; Ru 3.40 -2.04 12.09; Ru 3.35 2.05 -12.13; Ru -0.05 4.40 12.09; Al -4.36 -2.00 11.97; Ru 1.63 -4.40 -12.13; Al -0.99 -4.44 -12.18; Al -2.63 4.44 11.97; Al -4.43 2.01 -12.18"}, "run_times": ["relaxations with the learned potential PET-MAD, which propose the guest's sites, 3 runs (128 to 180 atoms): 51 to 231 s each on 16 vCPUs (AMD EPYC, Intel Xeon).", "r²SCAN relaxation, 15 runs (128 to 180 atoms): 80 to 697 s each on 8 vCPUs (AMD EPYC, Intel Xeon).", "r²SCAN single point, with a search for lower electronic states, in the DFT code, 9 runs (128 to 180 atoms): 162 to 2,159 s each on 16 vCPUs (AMD EPYC, Intel Xeon).", "r²SCAN single point, with a search for lower electronic states, in the DFT code, 3 runs (128 to 180 atoms): 28 to 51 s each on one H200.", "PBEsol stresses of the perfect crystal, for its lattice, in the DFT code (2 atoms): 5 s on 16 vCPUs (AMD EPYC).", "PBEsol single point, with a search for lower electronic states, in the DFT code, 2 runs (128 to 180 atoms): 18 to 35 s each on one H100.", "PBEsol single point, with a search for lower electronic states, in the DFT code, 3 runs (128 to 180 atoms): 17 to 27 s each on one H200.", "RPBE stresses of the perfect crystal, for its lattice, in the DFT code (2 atoms): 5 s on 16 vCPUs (AMD EPYC).", "RPBE single point, with a search for lower electronic states, in the DFT code, 3 runs (128 to 180 atoms): 18 to 36 s each on one H200.", "RPBE single point, with a search for lower electronic states, in the DFT code, 2 runs (128 to 180 atoms): 21 to 53 s each on one H100.", "PBEsol single point, with a search for lower electronic states, in the DFT code (180 atoms): 618 s on 16 vCPUs (Intel Xeon).", "RPBE single point, with a search for lower electronic states, in the DFT code (180 atoms): 386 s on 16 vCPUs (AMD EPYC).", "r²SCAN relaxation, 3 runs (180 atoms): 725 to 1,442 s each on 16 vCPUs (AMD EPYC, Intel Xeon).", "r²SCAN relaxation, 2 runs (180 to 432 atoms): 19 to 31 s each on one H100.", "r²SCAN single point, with a search for lower electronic states, in the DFT code, 4 runs (128 to 432 atoms): 35 to 188 s each on one H100."]}